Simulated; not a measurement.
{"formula": "Sr2YPt4In3", "space_group": "P-4m2", "property": "orbital make-up of the electronic states", "method": {"name": "r²SCAN, with Löwdin's projections of the states", "program": "our DFT code", "known_error": "In our tests on 61 crystals, our DFT code and VASP agreed within 0.05 eV on a centre and 1 point on a share nine times in ten, but another choice of orbitals often changes a share by 10 to 60% of itself, and typically moves a centre by 0.1 eV, or by 0.3 for an early metal's d and 0.7 for a metal's p."}, "notes": ["Our DFT code projects the states on free atoms' orbitals, made orthogonal by Löwdin's method, and our own script averages over energy, so counts and shares are approximate.", "A shell's centre is the mean energy of the middle 80% of its filled states, over all its element's atoms, and its marks are the means around their 10% and 90% points. Its count includes its share of the bonds, so a formally empty shell has one too.", "Energies are from the Fermi level, and states are counted down to −12 eV, or −17 for Y 4d, In 5s and In 5p. A shell may have gaps between its marks, so its centre is a mean and needn't be a level. Weight in a distant band can pull a mark far out, and the centre too.", "Densities of states are of both spins, and are converged to about 5%, except beside narrow peaks and in dips. Those at the Fermi level are averaged over about 0.1 eV, so beside a steep edge they take in its tail.", "The rest of the states lies in shells that aren't named, such as most elements' outer s, or in no orbital, as between the atoms. Most metals' empty p shells aren't projected on, so their neighbours' counts and shares take in part of that weight.", "The empty d shell of Sr is projected on for the shares, and not for the counts.", "The d shells of Sr and Y are wide enough to take in part of the neighbours' states, so their weight in the filled states and at the Fermi level can be too high.", "These states are calculated without spin–orbit coupling, which would split In 5p and Pt 5d."], "values": {"filled_shells": {"Y 4d": {"electrons_per_atom": 2.0, "centre_eV": -2.68, "lower_mark_eV": -5.2, "upper_mark_eV": -0.3}, "Pt 5d": {"electrons_per_atom": 9.2, "centre_eV": -3.12, "lower_mark_eV": -4.2, "upper_mark_eV": -2.0}, "In 5s": {"electrons_per_atom": 1.3, "centre_eV": -5.9, "lower_mark_eV": -7.7, "upper_mark_eV": -1.4}, "In 5p": {"electrons_per_atom": 2.3, "centre_eV": -2.84, "lower_mark_eV": -5.1, "upper_mark_eV": -0.4}}, "states_at_the_fermi_level_per_eV_per_atom": 0.51, "mean_states_per_eV_per_atom_in_ranges_from_the_fermi_level": {"−1.5 to 0 eV": 0.4, "−0.3 to 0 eV": 0.54, "0 to 0.3 eV": 0.51, "0 to 1.5 eV": 0.57}, "shares_at_the_fermi_level_percent": {"In 5p": 31, "Pt 5d": 20, "Sr 4d": 16, "Y 4d": 14, "In 5s": 4, "the rest": 15}, "states_at_the_fermi_level_per_eV_per_atom_of_its_element": {"Sr 4d": 0.4, "Y 4d": 0.7, "Pt 5d": 0.26, "In 5s": 0.06, "In 5p": 0.53}}, "structure": {"cell": {"a": 4.614, "c": 11.367}, "sites": [["Sr", "2g", 0, 0.5, 0.2768], ["Y", "1a", 0, 0, 0], ["Pt", "1c", 0.5, 0.5, 0.5], ["Pt", "1d", 0, 0, 0.5], ["Pt", "2g", 0, 0.5, 0.8573], ["In", "1b", 0.5, 0.5, 0], ["In", "2g", 0, 0.5, 0.6212]], "relaxed_in": "r²SCAN", "starting_structure": "a calculated one from the Alexandria database"}, "ground_state": {"method": "r²SCAN", "program": "our DFT code", "energy_above_hull_meV_per_atom": 92, "magnetic_order": "none"}, "notes_on_the_results": {"notes": ["Within 1.5 eV of the Fermi level the density of states, per eV and atom and averaged over about 0.1 eV, is highest (0.82) at +1.15 eV. It stays above half of that from −0.78 to +1.48 eV. Within 1.5 eV of the Fermi level it is lowest (0.19) at −1.00 eV."]}, "run_times": {"this_property": ["Our DFT code, r²SCAN single point with density of states, 2 runs (10 atoms, 192 k-points, 1,176-point k-mesh for the density of states): 41 to 45 s each on 16 vCPUs (Intel Xeon).", "Of these, the runs added for the analysis of the shells (methods run: r²SCAN) used 12 vCPU-minutes.", "Of these, the runs added for the analysis of the Fermi level (methods run: r²SCAN) used 11 vCPU-minutes.", "A calculation may also rest on runs that weren't added for it."]}}